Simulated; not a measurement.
{"formula": "YBi2O4Se", "space_group": "P4/mmm", "property": "band gap", "method": {"name": "HSE06, without phonons or spin–orbit coupling", "program": "dft", "known_error": "In our tests HSE06 left no gap in two magnets that are measured to have one of about 1 eV or more."}, "notes": ["The calculation keeps the crystal's symmetry, so it could miss a gap that needs orbitals or charges to order, or atoms to pair.", "The remaining notes are on the crystal's structure and ground state.", "Without a U, r²SCAN can turn an insulating oxide or halide with moments into a metal.", "r²SCAN can give a metal moments that are too large, or that the real one lacks, and can choose the wrong order."], "caution": "The crystal's structure or ground state is in some doubt; see the notes after the results.", "structure": {"cell": {"a": 3.843, "c": 9.245}, "sites": [["Y", "1a", 0, 0, 0], ["Bi", "2h", 0.5, 0.5, 0.2715], ["O", "4i", 0, 0.5, 0.1493], ["Se", "1b", 0, 0, 0.5]], "relaxed_in": "r²SCAN", "starting_structure": "a calculated one from the Alexandria database"}, "values": {"band_gap_eV": 0.0, "sizes_of_the_largest_moments_within_atomic_spheres_μB": {"Se": 0.75}}, "ground_state": {"method": "r²SCAN", "program": "dft", "energy_above_hull_meV_per_atom": 45, "band_gap_eV": 0.0, "band_gap_with_spin_orbit_eV": 0.0, "magnetic_order": "antiferromagnetic", "kind_of_order_is_decided_in_this_method": false}, "notes_on_the_results": {"notes": ["The remaining notes are on the crystal's structure and ground state.", "The magnetic order is undecided, since the lowest states are too close to rank with confidence."]}, "run_times": {"this_property": ["HSE06 single point with band energies (16 atoms, 50 k-points, bands at 7 k-points, spin-polarised): 57 s on 16 vCPUs (AMD EPYC)."]}}